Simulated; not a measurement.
{"formula": "Ag3AsS4", "space_group": "P-43n", "property": "band gap under pressure", "method": {"name": "r²SCAN, from cells of slightly less and more volume with the shape and atoms relaxed, at 0 K", "program": "dft", "known_error": "In our tests of r²SCAN on nine mostly stiff crystals without moments, the gap's dE/d ln V was on average 1.0 eV from the measured one and its dE/dP 7 meV per GPa, though a soft crystal's error per GPa can be many times that."}, "notes": ["The remaining notes are on the crystal's structure and ground state.", "r²SCAN puts Cu's and Ag's filled d levels too high, so such a compound's gap is typically 0.6 to 1.1 eV too narrow, and can close."], "caution": "Some of these results are doubtful; see the notes after them.", "structure": {"cell": {"a": 7.022}, "sites": [["Ag", "6c", 0.25, 0.5, 0], ["As", "2a", 0, 0, 0], ["S", "8e", 0.18, 0.18, 0.18]], "relaxed_in": "r²SCAN", "starting_structure": "a calculated one from the Open Quantum Materials Database"}, "values": {"gap_slope_with_pressure_meV_per_GPa": 17.0, "gap_slope_with_log_volume_eV": -0.97, "least_direct_gap_slope_with_log_volume_eV": -0.94, "hydrostatic_bulk_modulus_GPa": 56.8}, "ground_state": {"method": "r²SCAN", "program": "dft", "energy_above_hull_meV_per_atom": 34, "band_gap_eV": 0.7, "magnetic_order": "none"}, "notes_on_the_results": {"notes": ["With 2% less and more volume (steps of 0.02 in ln V), and the shape and atoms relaxed, the pressure changes by +1.20 and −1.08 GPa, which is a bulk modulus of 56.8 GPa.", "The r²SCAN gap changes by +20 meV when squeezed and by −19 meV when stretched, so dE/d ln V is −0.97 eV and dE/dP is 17.0 meV per GPa.", "The least direct gap changes by +20 meV when squeezed and by −18 meV when stretched, so its dE/d ln V is −0.94 eV and its dE/dP is 16.5 meV per GPa.", "Its elastic constants didn't settle whether the structure is mechanically stable, and these results are for it with its symmetry kept.", "A slope of under 1 eV in the volume is within the method's error, so even its sign is unsure.", "The remaining notes are on the crystal's structure and ground state.", "The crystal lies 34 meV per atom above another structure of this formula, a measured one (COD 1509825) in space group Pmn2_1."]}, "run_times": {"this_property": ["r²SCAN relaxation in a fixed cell, 3 runs (16 atoms, 108 k-points): from 10 s (1 step) to 19 s (3 steps) on 16 vCPUs (AMD EPYC), summing to 47 s.", "r²SCAN single point with band energies, 6 runs (16 atoms, 108 k-points, bands at 16 k-points): 20 to 30 s each on 4 vCPUs (AMD EPYC), summing to 2.4 min.", "Together these used 22 vCPU-minutes."]}}